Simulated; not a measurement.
{"formula": "LaCu3Ga2", "space_group": "P6_3/mmc", "property": "optical response and colour of a metal", "method": {"name": "r²SCAN", "program": "dft", "known_error": "In our tests on 21 metals, its reflectance near 633 nm missed the measured one by 4 percentage points in the median, but by 19 to 28 in copper, TiN and AuAl₂, and in an earlier test by 38 in VN."}, "notes": ["The spectrum is that of independent particles, without local fields or spin–orbit coupling. The free electrons' damping isn't calculated, but taken as 0.1 eV. The transitions between bands are smeared by 0.1 eV, and their lifetimes, which would smooth peaks and dips, are left out.", "A reflectance is a flat surface's at normal incidence, and the colour is that of its mirror reflection in daylight. They and ε are means over polarisations. The film is free-standing and has that mean ε, and the sunlight is AM1.5G. The sphere is far smaller than the wavelength, and a value for a range is a mean over photon energy. The dip is the lowest clear local minimum from 390 to 750 nm, and its place is only rough.", "r²SCAN puts the filled d bands of Cu too high, so any transitions from them begin too low, in a true metal by some tenths of an eV. r²SCAN misplaces the f levels of La, so the transitions from or to them are unreliable.", "The lowest plasmon is taken as the first energy at which ε₁ rises through zero with an ε₂ under 2, or under 5 if that zero is sharp. The strongest peak of energy loss can lie far higher. Over 8 eV ε₁ often grazes zero, so the plasmon can be many eV wide, and another zero could have counted. Its energy hasn't been tested against measurement."], "caution": "The crystal's structure or ground state is in some doubt; see the notes after the results.", "values": {"unscreened_plasma_energy_of_free_electrons_eV": 4.98, "least_unscreened_plasma_energy_over_polarisations_eV": 4.52, "polarisation_of_plasmon_and_onset": "across c", "lowest_plasmon_eV": 13.17, "interband_onset_eV": null, "reflectance_percent": {"450 nm": 45, "550 nm": 58, "633 nm": 57, "650 nm": 57}, "permittivity_at_633_nm": {"ε1": -4.0, "ε2": 18}, "dip_in_reflectance": {"wavelength_nm": 420, "reflectance_percent": 42}, "interband_ε2": {"0.5 eV": 52, "0.75 eV": 50, "1 eV": 33, "1.25 eV": 19, "1.5 eV": 17, "2 eV": 18, "3 eV": 10, "5 eV": 8.1}, "plasmonic_quality_−ε1/ε2_at_633_nm": 0.22, "colour_CIELAB": {"L*": 80, "a*": -3, "b*": 11, "C*": 11}, "sunlight_absorbed_by_an_opaque_piece_percent": 38, "daylight_through_a_10_nm_film_percent": 29, "width_of_hyperbolic_range_eV": 0.0, "absorption_of_a_small_sphere_in_water_um2_per_um3": {"400 to 700 nm": 21, "700 to 1350 nm": 5.9}, "mean_interband_ε2_from_800_to_2500_nm": 33}, "structure": {"cell": {"a": 4.147, "c": 14.024}, "sites": [["La", "2b", 0, 0, 0.25], ["Cu", "2a", 0, 0, 0], ["Cu", "4f", "1/3", "2/3", 0.0736], ["Ga", "4f", "1/3", "2/3", 0.6023]], "relaxed_in": "r²SCAN", "starting_structure": "a calculated one from the Alexandria database"}, "ground_state": {"method": "r²SCAN", "program": "dft", "energy_above_hull_meV_per_atom": 55, "magnetic_order": "none"}, "notes_on_the_results": {"notes": ["The free electrons' plasma energy is 4.98 eV (5.2 across c and 4.5 along c). The plasmon is given for light polarised across c, where the crystal conducts best. That polarisation's ε₁ first rises through zero at 2.86 eV, but with an ε₂ of 10 that is too damped to count as a plasmon. The lowest zero that is sharp, or has little loss, is the plasmon at 13.17 eV.", "For light polarised across c, the ε₂ of the transitions between bands is already over 1 at 0.3 eV, the lowest energy that is looked at, so no onset is given. A clear window, in which it stays under 1 just above the plasmon, is looked for only where the plasmon lies under 5 eV.", "The absorption of a small sphere of it in water has no strong, clear peak between 0.5 and 5 eV, but rises to 65 μm² per μm³ by 5 eV. The sphere's plasmon needs ε₁ near −3.5 and a small ε₂.", "From 3.61 eV to 4.78 eV, ε₁ is negative for one polarisation and positive for another, and that is the widest of several such stretches. But to count as hyperbolic it has to be larger in size than ε₂ in both, and no such range is 0.05 eV wide. Within that stretch it comes nearest at 4.28 eV, where ε is −2.2 + 8.8i across c and 2.3 + 7.7i along c.", "The remaining notes are on the crystal's structure and ground state.", "Another structure of this formula, one built by analogy with a form of CeCu₃Ga₂, in space group Cmmm, lies 41 meV per atom below the crystal."]}, "run_times": {"this_property": ["r²SCAN single point with independent-particle optics (12 atoms, 363 k-points, 183 bands, k·p interpolation between the k-points): 2.7 min on 4 vCPUs (Intel Xeon)."]}}